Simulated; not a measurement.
{"formula": "K4NaU3O12", "space_group": "Im-3m", "property": "band gap", "method": {"name": "HSE06, without phonons or spin–orbit coupling", "program": "dft", "known_error": "In our tests HSE06 and r²SCAN disagreed on which magnets are half-metals, as on Co₂MnSi and Co₂FeSi, and we have no test of one spin's gap against measurement."}, "notes": ["HSE06 exaggerates a metal's splitting of the spins, and can make a half-metal of one that really has no such gap, or no moments.", "The calculation keeps the crystal's symmetry, so it could miss a gap that needs orbitals or charges to order, or atoms to pair.", "The remaining notes are on the crystal's structure and ground state.", "Without a U, r²SCAN can turn an insulating oxide or halide with moments into a metal.", "r²SCAN can give a metal moments that are too large, or that the real one lacks, and can choose the wrong order."], "caution": "The crystal's structure or ground state is in some doubt; see the notes after the results.", "values": {"band_gap_eV": 0.0, "gap_of_one_spin_eV": 4.23, "sizes_of_the_largest_moments_within_atomic_spheres_μB": {"O": 0.1}}, "structure": {"cell": {"a": 8.639}, "sites": [["K", "8c", 0.25, 0.25, 0.25], ["Na", "2a", 0, 0, 0], ["U", "6b", 0, 0.5, 0.5], ["O", "12d", 0.25, 0, 0.5], ["O", "12e", 0.2801, 0, 0]], "relaxed_in": "r²SCAN", "starting_structure": "a calculated one from the Alexandria database"}, "ground_state": {"method": "r²SCAN", "program": "dft", "energy_above_hull_meV_per_atom": 24, "band_gap_eV": 0.0, "band_gap_with_spin_orbit_eV": 0.0, "magnetic_order": "ferromagnetic", "kind_of_order_is_decided_in_this_method": false}, "notes_on_the_results": {"notes": ["It is a half-metal in HSE06: the majority spin has a gap of 4.23 eV, with the Fermi level about 0.4 eV above the gap's lower edge.", "In r²SCAN it is a half-metal too.", "The remaining notes are on the crystal's structure and ground state.", "The magnetic order is undecided, since the lowest states are too close to rank with confidence.", "The ground state's Fermi level lies less than 0.1 eV below a gap of about 2.3 eV, with 1 hole between them for every 20 atoms. A functional without exact exchange, or a high symmetry, can spread out a carrier that the real crystal traps.", "The moments vanish in a run with spin–orbit coupling, so the magnetic order that is given may exist only without it."]}, "run_times": {"this_property": ["HSE06 single point with band energies (20 atoms, 4×4×4 k-mesh, bands at 3 k-points, spin-polarised): 3.6 min on 16 vCPUs (Intel Xeon).", "PBEsol+U single point, 2 runs (20 atoms, 2×2×2 k-mesh, spin-polarised): 9 to 10 s each on 4 vCPUs (Intel Xeon).", "HSE06 single point (20 atoms, 4×4×4 k-mesh, spin-polarised): 2.0 min on 16 vCPUs (Intel Xeon).", "Together these used 91 vCPU-minutes."]}}